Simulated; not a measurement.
{"formula": "MgNi6Ge6", "space_group": "P6/mmm", "property": "Bader charges", "method": {"name": "r²SCAN, with Bader's analysis of the density", "program": "our DFT code", "known_error": "In our tests on over 100 crystals, our DFT code's and VASP's mean charges of an element differed by 0.01 e in the median, and by about 0.3 e at most, in perchlorates, where our DFT code's match a calculation with all the electrons."}, "notes": ["Sites are numbered by element in the order of the structure's list, and are given only where an element's atoms differ by 0.05 e or more.", "A Bader charge is not an oxidation state: in a salt it's usually smaller, and in an alloy it also counts how the atoms share the space.", "Our own script averages the atoms' charges, and gives any maximum of the density on a bond between two like atoms of a non-metal or metalloid to those atoms.", "Electrons between the atoms, as in an electride, count as an atom's unless the density has a maximum there."], "structure": {"cell": {"a": 5.042, "c": 7.79}, "sites": [["Mg", "1a", 0, 0, 0], ["Ni", "6i", 0.5, 0, 0.2504], ["Ge", "2c", "1/3", "2/3", 0], ["Ge", "2d", "1/3", "2/3", 0.5], ["Ge", "2e", 0, 0, 0.3397]], "relaxed_in": "r²SCAN", "starting_structure": "a calculated one from the Materials Project"}, "values": {"mean_charges_e": {"Mg": 1.66, "Ni": -0.17, "Ge": -0.1}, "charges_of_unlike_sites_e": {"Ge1": -0.32, "Ge2": 0.15, "Ge3": -0.14}, "mean_basin_volumes_Å3": {"Mg": 5.7, "Ni": 11.7, "Ge": 16.0}}, "ground_state": {"method": "r²SCAN", "program": "our DFT code", "energy_above_hull_meV_per_atom": 74, "magnetic_order": "none"}, "run_times": {"this_property": ["Our DFT code, r²SCAN single point with Bader charges (13 atoms, 700 k-points): 36 s on 4 vCPUs (AMD EPYC)."]}}